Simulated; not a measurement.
{"formula": "BaB2S4", "space_group": "Cc", "property": "lattice thermal conductivity", "of": {"temperature_K": 600}, "method": {"name": "the phonons' Boltzmann equation with three-phonon, four-phonon and isotope scattering, and wave-like tunnelling between branches, on forces from r²SCAN", "program": "The DFT code, phono3py 4.13 and FourPhonon 1.3, with our own scripts for the force constants", "known_error": "In our test of r²SCAN near 300 K on 7 crystals with such strongly damped phonons, it was typically a factor of 1.4 from the measured value, and mostly too low."}, "notes": ["The conductivity is a mean over directions, for the perfect lattice as it is at 0 K, whether or not that survives to this temperature.", "The force constants were fitted to the forces in 142 randomly displaced supercells, with Born charges found by perturbation theory with r²SCAN.", "The strongest bonds set the cubic forces' share, which says little of a loosely held atom.", "The carriers' medians are weighted by the heat that each mode carries, and that of the free path needn't be the product of the other two. These medians follow whichever modes still carry the heat, so more scattering can raise them.", "The carriers' speed along a direction is only its part that way, and the figures that name no direction are of the mean.", "Branches are counted from the lowest at each wavevector.", "The phonons' mesh has 594 wavevectors, and a listed mode's share of the heat is that of all its equivalent wavevectors together. The modes nearest Γ also stand for the longer waves that the mesh misses, so their shares, and those of the lowest frequencies, depend on the mesh. The four-phonon rates are sampled at random, so the lifetime and share of a mode that is scattered mostly that way can be far off.", "Tunnelling between branches is in the conductivity, and is left out of the shares of the heat and of the medians.", "The grains' walls are taken to scatter every phonon. The values by axis within one grain have the bulk crystal's tunnelling.", "An element's sites are numbered in the order in which the structure lists them.", "Wavevectors q are in the reciprocal axes of the conventional cell.", "The remaining notes are on the crystal's structure and ground state.", "The gap in r²SCAN is typically 20 to 30% too narrow, by our tests."], "caution": "Some of these results are doubtful; see the notes after them.", "structure": {"cell": {"a": 6.744, "b": 15.818, "c": 6.059, "beta": 110.32}, "sites": [["Ba", "4a", 0, 0.1539, 0], ["B", "4a", 0.0714, 0.481, 0.9009], ["B", "4a", 0.312, 0.1331, 0.5866], ["S", "4a", 0.1202, 0.2154, 0.5373], ["S", "4a", 0.2484, 0.4875, 0.7144], ["S", "4a", 0.3165, 0.0497, 0.7935], ["S", "4a", 0.4771, 0.1351, 0.4037]], "relaxed_in": "r²SCAN", "starting_structure": "a measured one from the Crystallography Open Database"}, "values": {"conductivity_W_per_m_K": 0.82, "conductivity_by_axis_W_per_m_K": {"a": 0.72, "b": 0.5, "c": 1.4}, "principal_conductivities_W_per_m_K": [0.5, 0.53, 1.4], "isotopically_pure_conductivity_W_per_m_K": 0.84, "conductivity_in_100_nm_grains_W_per_m_K": 0.74, "conductivity_by_axis_within_one_100_nm_grain_W_per_m_K": {"a": 0.6, "b": 0.46, "c": 1.3}, "frequency_below_which_heat_is_carried_in_100_nm_grains_cm-1": {"50%": 51, "90%": 348}, "percent_of_heat_by_the_lowest_three_branches_in_100_nm_grains": 53, "lattice_thermal_diffusivity_mm2_per_s": 0.47, "isochoric_heat_capacity_MJ_per_m3_K": 1.76, "heat_carriers": {"median_free_path_nm": 3.9, "median_speed_km_per_s": 2.2, "median_lifetime_ps": 2.2, "percent_of_heat_capacity_that_carries_half_the_heat": 1.3}, "heat_carriers_along_the_best_direction": {"median_speed_km_per_s": 2.0, "median_lifetime_ps": 1.3, "percent_of_heat_capacity_that_carries_half_the_heat": 1.9}, "heat_carriers_along_the_worst_direction": {"median_speed_km_per_s": 2.0, "median_lifetime_ps": 3.7, "percent_of_heat_capacity_that_carries_half_the_heat": 0.17}, "frequency_below_which_heat_is_carried_cm-1": {"50%": 42, "90%": 348}, "percent_of_heat_by_frequency_cm-1": {"0 to 50": 56, "50 to 100": 10, "100 to 150": 3, "150 to 200": 1, "200 to 250": 2, "250 to 300": 6, "300 to 350": 14, "350 to 400": 4, "over 400": 3}, "percent_of_heat_by_branch": {"1": 17, "2": 19, "3": 22, "4": 2, "5": 2, "6": 1, "7 to 42": 36}, "modes_that_carry_the_most_heat": [{"branch": 3, "at": "q = (1/9, 0, 0)", "equivalent_wavevectors": 2, "frequency_cm-1": 20, "speed_km_per_s": 3.5, "lifetime_ps": 27, "percent_of_heat": 4.1}, {"branch": 3, "at": "q = (0, 0, 1/11)", "equivalent_wavevectors": 2, "frequency_cm-1": 28, "speed_km_per_s": 5.3, "lifetime_ps": 11, "percent_of_heat": 3.4}, {"branch": 3, "at": "q = (1/9, 0, −1/11)", "equivalent_wavevectors": 2, "frequency_cm-1": 34, "speed_km_per_s": 5.3, "lifetime_ps": 8.0, "percent_of_heat": 2.8}, {"branch": 1, "at": "q = (1/9, 0, 0)", "equivalent_wavevectors": 2, "frequency_cm-1": 11, "speed_km_per_s": 2.1, "lifetime_ps": 41, "percent_of_heat": 2.3}, {"branch": 3, "at": "q = (0, 1/3, 1/11)", "equivalent_wavevectors": 4, "frequency_cm-1": 38, "speed_km_per_s": 4.4, "lifetime_ps": 3.9, "percent_of_heat": 2.0}, {"branch": 2, "at": "q = (0, 0, 1/11)", "equivalent_wavevectors": 2, "frequency_cm-1": 14, "speed_km_per_s": 2.6, "lifetime_ps": 24, "percent_of_heat": 1.9}, {"branch": 1, "at": "q = (1/9, 0, −1/11)", "equivalent_wavevectors": 2, "frequency_cm-1": 16, "speed_km_per_s": 2.5, "lifetime_ps": 23, "percent_of_heat": 1.8}, {"branch": 2, "at": "q = (0, 1/3, 0)", "equivalent_wavevectors": 2, "frequency_cm-1": 19, "speed_km_per_s": 2.6, "lifetime_ps": 12, "percent_of_heat": 1.5}], "heat_capacity_weighted_anharmonic_linewidth_percent_of_frequency": 5.6, "cubic_forces_at_classical_thermal_displacements_percent_of_harmonic": 20, "four_phonon_percent_of_heat_carrying_phonons_scattering": 23, "tunnelling_percent_of_conductivity": 25}, "ground_state": {"method": "r²SCAN", "program": "dft", "energy_above_hull_meV_per_atom": 0, "magnetic_order": "none"}, "notes_on_the_results": {"notes": ["The direction of the lowest principal value lies along b.", "The conductivity would be 25% higher without four-phonon scattering, and 1% lower in the relaxation-time approximation.", "Our own correction for the longest sound waves, which phono3py's mesh samples poorly, gives 9% of the conductivity.", "Tunnelling isn't calculated again for the mean values without four-phonon scattering, with one isotope of each element and in grains, but is held at 0.21 W/(m K).", "By the fitted force constants, the lowest optical mode at Γ is 63 cm⁻¹, with 65% of its kinetic energy on Ba and 33% on S (22% on S3); and the lowest mode of the waves that double the cell, at q = (1/2, 1/2, 0), is 23 cm⁻¹, with 61% of its kinetic energy on Ba and 35% on S (14% on S4). Under 40 cm⁻¹ the fit can be off by tens of cm⁻¹, and can hide a weak instability.", "At 600 K its phonons are strongly damped. Heat then also shifts their frequencies, which is left out, and can change the value by a third or more.", "A separate calculation of its harmonic spectrum, by frozen waves, found no imaginary mode at its own wavevectors."]}, "run_times": {"this_property": ["Drawing of randomly displaced supercells: 2 s on 4 vCPUs (Intel Xeon).", "r²SCAN single point, 126 runs: from 6 s (42 atoms, 2×2×2 k-mesh) to 32 s (56 atoms, 6 k-points) on 16 vCPUs, summing to 24 min.", "r²SCAN single point, 20 runs (42 atoms, 6 k-points): 16 to 18 s each on 4 vCPUs (AMD EPYC), summing to 5.7 min.", "r²SCAN DFPT permittivity and Born charges with their ground state (14 atoms, 36 k-points, further k-points of its own for the field's response): 20 s on 16 vCPUs (AMD EPYC).", "phono3py and FourPhonon, phonon Boltzmann transport with three-phonon scattering and randomly sampled four-phonon processes, after a fit of force constants to given forces (14 atoms, 594 three-phonon q-points): 9.6 min on 16 vCPUs (AMD EPYC).", "Together these used 9.3 vCPU-hours."]}}